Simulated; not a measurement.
{"formula": "Sc2Rh5CuSi2", "space_group": "P4/mbm", "property": "plasma frequency and Fermi velocity", "method": {"name": "r²SCAN", "program": "The DFT code and BoltzTraP2 26.3.1", "known_error": "In our tests on 28 metals, its plasma frequencies missed the measured ones by 13% in the median and were mostly too high, most of all in the magnets Fe and FeSn, at 1.7 and 2.6 times the measured."}, "notes": ["BoltzTraP2 interpolated the bands from 504 irreducible k-points. The sums over the Fermi surface are at 300 K, without spin–orbit coupling. The plasma frequency is Drude's, unscreened. All electrons are taken to have one mean free path λ, which isn't calculated. Correlations that make electrons heavier are left out."], "values": {"plasma_frequency_eV": 3.07, "rms_fermi_velocity_1e5_m_per_s": 3.77, "resistivity_times_mean_free_path_1e-16_ohm_m2": 21.7, "lowest_plasma_frequency_eV": 2.38, "highest_plasma_frequency_eV": 4.12, "resistivity_times_mean_free_path_along_best_axis_1e-16_ohm_m2": 12.4, "resistivity_times_mean_free_path_along_worst_axis_1e-16_ohm_m2": 34.6}, "structure": {"cell": {"a": 9.386, "c": 3.339}, "sites": [["Sc", "4g", 0.1714, 0.6714, 0], ["Rh", "2c", 0, 0.5, 0.5], ["Rh", "8j", 0.0693, 0.2056, 0.5], ["Cu", "2a", 0, 0, 0], ["Si", "4g", 0.3705, 0.8705, 0]], "relaxed_in": "r²SCAN", "starting_structure": "a calculated one from the Alexandria database"}, "ground_state": {"method": "r²SCAN", "program": "dft", "energy_above_hull_meV_per_atom": 48, "magnetic_order": "none"}, "notes_on_the_results": {"notes": ["The plasma frequency is 2.38 eV in the ab plane and 4.12 along c, with a root mean square of 3.07. On their own k-mesh, these sums have 0.37 states per eV and atom at the Fermi level.", "The resistivity times λ is 34.6 × 10⁻¹⁶ Ω m² in the ab plane and 12.4 along c, with a harmonic mean of 21.7."]}, "run_times": {"this_property": ["r²SCAN single point with band energies, 7 runs (20 atoms, 144 k-points): from 17 s (bands at 40 k-points) to 86 s (bands at 320 k-points) on 16 vCPUs, summing to 5.8 min.", "BoltzTraP2, band interpolation and Boltzmann transport, 4 runs (20 atoms): from 3 s (11 bands, 90 irreducible k-points) to 5 s (11 bands, 504 irreducible k-points) on 4 vCPUs (AMD EPYC), summing to 16 s.", "Together these used 93 vCPU-minutes."]}}